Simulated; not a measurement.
{"material": "amorphous Zr₆₃Si₂₉Ti₈ oxide", "family": "optical oxide films and glasses", "design": {"base": "Zr", "second": "Ti", "second_percent": 8, "third": "Si", "third_percent": 29, "fourth": null, "fourth_percent": 0}, "nominal_atomic_percent": {"O": 66.67, "Si": 9.67, "Ti": 2.67, "Zr": 21.0}, "method": "One cell of this glass, which learned potentials quenched from the melt and DFT then relaxed. One cell's values scatter about the glass's. Springs kept the hot anions from pairing. So fast a quench leaves more disorder than a real glass has, and the composition may really crystallise or unmix. VASP then calculated the cells in r²SCAN+rVV10 at one k-point, without spin. A cell counts as relaxed if no force is over 0.15 eV/Å. A learned potential proposes how the ions follow a strain or a field, and directions in which it slides are pinned. That can leave one cell's modulus a fifth too high. The moduli are Voigt's averages, an upper bound. Neighbours are counted within 1.32 times the cation's usual distance to its three nearest anions, and their means are over the cations. The mean bond length averages each kind of bond's median. The formation energy is from the elements' crystals and molecules, whose runs had their own cutoff and k-meshes, with no correction. The electrons' responses are plain r²SCAN's. The spectrum is of independent electrons on a finer mesh, with the empty bands raised by HSE06's shift. Tauc's line is fitted where α is 30,000 to 200,000 per cm, and no gap is given where it ends well below the cells' lowest transitions. The index is at 633 nm, from ε∞ in a finite field, with that spectrum's dispersion.", "check_against_measurements": {"summary": "Against measurements on dense films and bulk glasses of oxides and oxynitrides, this method's mean error, and its root-mean-square error in a change, were: density 1% low and 5% (45 cases); Young's modulus 18% low and 21% (29 cases); index 1% high and 3% (34 cases); dielectric constant κ 3% low and 37% (76 cases); Tauc gap 13% low and 23% (31 cases, and 1 with no value). Over amorphous materials of all sorts, they were 1% high and 2% for 50 bond lengths, and 1% high and 13% for 53 coordination numbers. No formation energy or thermal conductivity was compared.", "properties": {"density": {"bar": "met", "least_change_taken_as_resolved": "12%"}, "Young's modulus": {"bar": "missed, with an error in a change of 21% (23% among films), against a bar of 11% and 64% for predicting no change", "least_change_taken_as_resolved": "26%"}, "refractive index": {"bar": "missed, with an error in a change of 4.1% among films, against a bar of 3.5% and 19% for predicting no change", "least_change_taken_as_resolved": "7%"}, "dielectric constant κ": {"bar": "missed, with an error in a change of 37% (45% among films), against a bar of 15% and 90% for predicting no change", "least_change_taken_as_resolved": "57%"}, "Tauc gap": {"bar": "missed, with an error in a change of 23%, against a bar of 9% and 39% for predicting no change", "least_change_taken_as_resolved": "26%"}, "mean bond length": {"bar": "missed, with an error in a change of 2.7% among films, against a bar of 2% and 22% for predicting no change", "least_change_taken_as_resolved": "4%"}, "mean coordination number": {"bar": "missed, with an error in a change of 13% (15% among films), against a bar of 10% and 69% for predicting no change", "least_change_taken_as_resolved": "17%"}}}, "known_limit": "In the comparison with measurements, five of nine films with much La or Zr had a calculated κ of 1.6 to 1.8 times the measured one, though two of LaLuO₃ had a third too little. So a rise in κ that comes from adding either may not be real.", "atoms_in_the_cell": {"O": 66, "Si": 10, "Ti": 2, "Zr": 21}, "density_g_per_cm3": 4.478, "youngs_modulus_gpa": 113.122, "mean_coordination": 5.636, "mean_bond_length_angstrom": 2.016, "formation_energy_ev_per_atom": -3.41, "bulk_modulus_gpa": 104.732, "shear_modulus_gpa": 42.85, "failures": [], "structure_from_the_learned_potential": {"cubic_cell_side_angstrom": 10.749, "positions_angstrom": {"O": [[7.867, 1.121, 8.825], [1.954, 2.142, 0.913], [8.048, 1.325, 3.716], [8.732, 9.568, 4.721], [2.928, 1.578, 8.871], [5.91, 7.9, 2.458], [6.827, 7.862, 10.53], [0.796, 2.57, 7.835], [1.023, 9.065, 5.675], [9.227, 4.25, 7.774], [7.978, 9.288, 7.688], [7.97, 6.763, 7.551], [3.982, 4.201, 5.477], [7.961, 2.363, 1.203], [3.887, 3.887, 8.022], [9.897, 7.129, 5.957], [3.669, 8.59, 1.704], [3.516, 5.919, 1.215], [7.786, 4.185, 10.072], [10.261, 0.964, 10.728], [1.433, 2.865, 5.417], [9.791, 5.406, 1.719], [9.089, 10.209, 2.198], [8.238, 7.273, 2.943], [1.379, 4.874, 1.883], [2.799, 2.744, 3.167], [9.37, 7.82, 0.794], [4.167, 0.255, 0.507], [10.558, 3.814, 10.089], [9.838, 0.336, 7.243], [7.641, 4.104, 3.08], [7.413, 6.118, 5.153], [1.142, 10.112, 1.677], [4.182, 1.525, 5.825], [7.26, 0.608, 6.355], [2.201, 6.033, 5.567], [4.502, 5.949, 9.522], [1.717, 0.5, 6.527], [8.573, 9.678, 10.406], [6.619, 10.633, 1.091], [9.708, 6.057, 9.633], [4.961, 4.37, 2.83], [10.48, 0.745, 4.266], [10.597, 2.938, 2.799], [2.421, 8.053, 3.76], [6.449, 5.762, 1.275], [4.238, 6.641, 6.956], [6.437, 2.921, 4.941], [4.663, 6.555, 4.4], [5.014, 10.528, 8.125], [2.268, 0.149, 3.892], [10.348, 8.598, 8.965], [6.062, 8.869, 5.307], [0.16, 7.597, 2.862], [4.105, 8.383, 9.829], [2.433, 4.209, 10.185], [2.566, 8.929, 7.973], [4.995, 10.553, 3.178], [5.342, 2.087, 2.081], [1.174, 7.733, 0.441], [4.798, 3.628, 10.69], [3.659, 9.582, 5.537], [10.543, 5.275, 4.203], [1.31, 10.535, 9.536], [9.025, 3.267, 5.273], [1.854, 6.392, 8.875]], "Si": [[9.198, 4.484, 9.391], [0.019, 4.515, 2.75], [7.839, 2.866, 4.17], [2.176, 10.22, 5.319], [3.965, 4.411, 9.508], [9.601, 6.953, 2.151], [9.082, 0.06, 3.735], [8.219, 0.185, 7.566], [5.219, 0.5, 1.718], [3.808, 5.814, 5.625]], "Ti": [[3.381, 7.264, 8.453], [1.885, 8.457, 1.992]], "Zr": [[10.619, 9.603, 0.099], [7.576, 8.804, 1.464], [6.385, 5.897, 3.318], [4.416, 8.649, 3.757], [1.099, 2.064, 9.832], [4.632, 2.763, 4.162], [8.232, 0.924, 0.003], [6.623, 3.759, 1.043], [3.543, 10.414, 9.45], [5.375, 10.666, 6.257], [0.718, 9.64, 7.699], [0.816, 7.115, 4.778], [2.786, 2.57, 6.977], [1.264, 1.444, 2.721], [4.872, 7.158, 0.559], [0.932, 5.714, 10.503], [3.24, 3.91, 1.53], [7.849, 8.166, 5.858], [8.419, 7.744, 9.227], [8.98, 5.316, 6.107], [10.608, 2.036, 6.053]]}}, "structure_relaxed_by_dft": {"cubic_cell_side_angstrom": 10.748, "positions_angstrom": {"O": [[7.899, 1.103, 8.899], [1.991, 2.127, 0.905], [8.059, 1.316, 3.697], [8.721, 9.559, 4.703], [2.938, 1.57, 8.87], [5.91, 7.921, 2.464], [6.819, 7.873, 10.539], [0.791, 2.56, 7.857], [1.018, 9.067, 5.667], [9.244, 4.208, 7.78], [7.983, 9.276, 7.707], [7.995, 6.734, 7.548], [3.991, 4.237, 5.457], [7.959, 2.4, 1.217], [3.893, 3.895, 8.005], [9.871, 7.145, 5.918], [3.688, 8.614, 1.691], [3.481, 5.935, 1.213], [7.776, 4.214, 10.071], [10.297, 0.947, 0.051], [1.421, 2.877, 5.432], [9.763, 5.372, 1.719], [9.111, 10.212, 2.181], [8.238, 7.265, 2.939], [1.362, 4.851, 1.84], [2.766, 2.754, 3.166], [9.364, 7.793, 0.778], [4.192, 0.241, 0.484], [10.558, 3.791, 10.097], [9.841, 0.33, 7.27], [7.608, 4.111, 3.11], [7.394, 6.141, 5.155], [1.168, 10.084, 1.676], [4.141, 1.54, 5.818], [7.281, 0.631, 6.398], [2.212, 6.094, 5.62], [4.493, 5.958, 9.529], [1.697, 0.501, 6.533], [8.585, 9.665, 10.413], [6.639, 10.645, 1.156], [9.725, 6.039, 9.629], [4.942, 4.391, 2.835], [10.482, 0.74, 4.278], [10.588, 2.915, 2.783], [2.417, 8.061, 3.744], [6.445, 5.78, 1.285], [4.301, 6.646, 6.968], [6.407, 2.817, 4.929], [4.651, 6.59, 4.401], [5.017, 10.498, 8.076], [2.259, 0.162, 3.892], [10.354, 8.574, 8.966], [6.067, 8.909, 5.28], [0.162, 7.57, 2.831], [4.091, 8.384, 9.823], [2.439, 4.201, 10.175], [2.567, 8.93, 7.96], [4.959, 10.605, 3.196], [5.303, 2.117, 2.05], [1.179, 7.727, 0.413], [4.8, 3.634, 10.68], [3.659, 9.596, 5.534], [10.588, 5.267, 4.186], [1.301, 10.531, 9.52], [8.998, 3.275, 5.277], [1.869, 6.379, 8.857]], "Si": [[9.204, 4.467, 9.398], [0.02, 4.494, 2.736], [7.823, 2.851, 4.174], [2.169, 10.23, 5.322], [3.969, 4.415, 9.494], [9.592, 6.925, 2.139], [9.093, 0.053, 3.731], [8.224, 0.181, 7.616], [5.211, 0.517, 1.718], [3.818, 5.845, 5.637]], "Ti": [[3.382, 7.277, 8.434], [1.915, 8.432, 1.967]], "Zr": [[10.639, 9.569, 0.101], [7.576, 8.796, 1.473], [6.373, 5.913, 3.327], [4.415, 8.676, 3.761], [1.099, 2.037, 9.842], [4.592, 2.781, 4.151], [8.275, 0.915, 0.083], [6.616, 3.779, 1.039], [3.557, 10.402, 9.419], [5.391, 10.713, 6.209], [0.698, 9.628, 7.689], [0.812, 7.12, 4.758], [2.776, 2.561, 6.996], [1.257, 1.427, 2.7], [4.862, 7.165, 0.553], [0.949, 5.705, 10.49], [3.239, 3.903, 1.515], [7.84, 8.167, 5.862], [8.431, 7.735, 9.248], [8.952, 5.326, 6.144], [10.597, 2.045, 6.071]]}}, "run_times": ["melt and quench on the learned potential PET-MAD-S 1.6 (with VASP's single points, to correct its pressure), 6 runs (99 to 102 atoms): 7,340 to 8,301 s each on 4 vCPUs (AMD EPYC).", "r²SCAN+rVV10 relaxation in VASP, 6 runs (99 to 102 atoms): 420 to 1,810 s each on 16 vCPUs (AMD EPYC, Intel Xeon).", "r²SCAN response to a field in VASP, 4 runs (99 to 102 atoms): 1,291 to 2,458 s each on 16 vCPUs (AMD EPYC, Intel Xeon).", "r²SCAN+rVV10 force constants in VASP, 4 runs (99 to 102 atoms): 514 to 692 s each on 16 vCPUs (AMD EPYC, Intel Xeon).", "r²SCAN+rVV10 elastic constants in VASP, 6 runs (99 to 102 atoms): 1,126 to 1,394 s each on 16 vCPUs (AMD EPYC, Intel Xeon).", "HSE06 levels in VASP, 4 runs (99 to 102 atoms): 257 to 290 s each on 16 vCPUs (AMD EPYC).", "r²SCAN optical spectrum in VASP, 4 runs (99 to 102 atoms): 538 to 1,188 s each on 16 vCPUs (AMD EPYC, Intel Xeon)."]}